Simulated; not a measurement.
{"formula": "Pr3Ga3Ge2O10S3", "space_group": "P-62c", "property": "relaxed structure and ground state", "method": {"name": "PBE+D3", "program": "our DFT code", "in_general": "The crystal is relaxed with density functional theory in our DFT code, a plane-wave PAW code, using PBE+D3, with spin. That is PBE, a GGA functional, with the D3(BJ) correction for dispersion forces. DFT starts from a learned potential's guess (PET-MAD or PET-OMat) where that lies near the starting structure, and from the starting structure too where the guess goes far. A few collinear magnetic orders are tried wherever a moment survives, and the relaxation keeps the starting symmetry unless such an order lowers it. All this is at 0 K, for perfectly ordered crystals, without zero-point energy, spin–orbit coupling or a Hubbard U.", "caveats": ["Holding 4f in the core can leave false steps in formation energy against La and Lu, which keep it in the valence. We haven't measured them in PBE+D3. A frozen 4f shell overstates the lanthanides' contraction. In our r²SCAN tests against measured cells, insulators' volumes were typically 2% too large with Pr or Nd and 1 to 2% too small with Dy to Tm, against 0.5% too large with Y, La or Lu.", "Pr's filled 4f level can really lie above the anions' bands, and narrow the gap greatly. Pr₂O₃'s measured optical gap is 3.9 eV (quoted by Boust et al., arXiv:2110.00400), while in our test HSE06 gave 5.3 with that shell frozen.", "The starting structure is from Yan et al., Dalton Transactions, 2025, doi:10.1039/d5dt01100k, with one misprinted coordinate corrected.", "Our PAW files hold the 4f electrons of Pr in the core, as those of a trivalent ion, so its 4f moments and levels are left out unless a method treats that shell by name."]}, "notes": ["Pr is calculated as trivalent, with its 4f electrons held in the core, so their moment and levels are left out. Its PAW file is pslibrary's, regenerated by Quantum ESPRESSO 7.5's atomic code with an added f projector that was set by agreement with VASP."], "values": {"volume_Å3_per_atom": 15.65, "density_g_per_cm3": 5.22, "formation_energy_eV_per_atom": -2.158, "band_gap_eV": 3.09, "magnetic_order_without_4f_moments": "none"}, "structure": {"cell": {"a": 10.122, "c": 7.407}, "sites": [["Pr", "6h", 0.0328, 0.3866, 0.25], ["Ga", "6g", 0.8091, 0, 0], ["Ge", "4f", "1/3", "2/3", 0.0046], ["O", "2c", "1/3", "2/3", 0.25], ["O", "6g", 0.1787, 0, 0], ["O", "12i", 0.1588, 0.5029, 0.5383], ["S", "6h", 0.0204, 0.691, 0.25]], "relaxed_in": "PBE+D3", "starting_structure": "a measured one, from a paper's table", "before_relaxation": {"space_group": "P-62c", "cell": {"a": 10.092, "c": 7.425}, "sites": [["Pr", "6h", 0.0239, 0.3814, 0.25], ["Ga", "6g", 0.8094, 0, 0], ["Ge", "4f", "1/3", "2/3", 0.0114], ["O", "2c", "1/3", "2/3", 0.25], ["O", "6g", 0.1764, 0, 0], ["O", "12i", 0.16, 0.5033, 0.5342], ["S", "6h", 0.0163, 0.6903, 0.25]]}}, "notes_on_the_results": {"notes": ["Relaxed Pr₃Ga₃Ge₂O₁₀S₃: space group P-62c, 42 atoms in the primitive cell, 15.65 Å³ per atom, 5.22 g/cm³", "Neighbours: Pr has 7 O at 2.36 to 2.94 Å and 2 S at 3.13 and 3.15 Å [1 more S at 3.91 Å]. Ga has 2 O at 1.87 Å (113° apart) and 2 S at 2.27 Å [GaO₂S₂ tetrahedron, angles 104 to 113°]. Ge has 4 O (3 at 1.74 and 1 at 1.82 Å) [GeO₄, with angles of 101 and 117°]. O1 has 2 Ge at 1.82 Å (180° apart) and 3 Pr at 2.94 Å. O2 has 2 Ga at 1.87 Å (127° apart) and 2 Pr at 2.70 Å. O3 has 1 Ge at 1.74 Å and 2 Pr at 2.36 and 2.46 Å. S has 2 Ga at 2.27 Å (109° apart) and 2 Pr at 3.13 and 3.15 Å. The shortest Ga–Ga distance is 3.35 Å, Pr–Ge 3.46 Å, Pr–Ga 3.62 Å, Ge–Ge 3.64 Å and Pr–Pr 3.75 Å.", "Formation energy: −2.158 eV per atom, from double hcp Pr (space group P6_3/mmc), α-Ga (space group Cmce), Ge (space group Fd-3m), O₂ molecules and orthorhombic S₈ (space group Fddd).", "Holding 4f in the core can leave false steps in formation energy against La and Lu, which keep it in the valence. We haven't measured them in PBE+D3. A frozen 4f shell overstates the lanthanides' contraction. In our r²SCAN tests against measured cells, insulators' volumes were typically 2% too large with Pr or Nd and 1 to 2% too small with Dy to Tm, against 0.5% too large with Y, La or Lu. Pr's filled 4f level can really lie above the anions' bands, and narrow the gap greatly. Pr₂O₃'s measured optical gap is 3.9 eV (quoted by Boust et al., arXiv:2110.00400), while in our test HSE06 gave 5.3 with that shell frozen.", "Magnetism: no moments survive from a start with parallel spins. Pr's 4f moment is left out, since its 4f electrons are held in the core.", "Band gap (PBE+D3): 3.09 eV. Whether it is direct is left open, since the calculated cell is nearly 2 copies of a smaller one, whose bands it folds together."]}, "run_times": {"this_calculation": ["The learned potential PET-OMat, first guess at the structure, which DFT may not use (42 atoms): 14 s on 4 vCPUs (AMD EPYC).", "Our DFT code, PBE+D3 single point, 2 runs (42 atoms): 55 s (80 k-points) and 97 s (3×3×3 k-mesh, spin-polarised) on 4 vCPUs (AMD EPYC).", "Our DFT code, PBE+D3 relaxation (42 atoms, 3×3×3 k-mesh, 8 steps): 82 s on 16 vCPUs (AMD EPYC).", "Our DFT code, PBE+D3 single point with band energies, 2 runs (42 atoms, 3×3×3 k-mesh): 33 s (bands at 12 k-points) and 87 s (bands at 24 k-points) on 16 vCPUs (Intel Xeon).", "s-dftd3, D3 dispersion energies at several volumes (42 atoms): 1 s on 4 vCPUs (AMD EPYC).", "Together these used 65 vCPU-minutes."]}}